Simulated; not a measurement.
{"material": "amorphous Ta₅₅Si₄₅ oxide", "nominal_atomic_percent": {"O": 69.47, "Si": 13.74, "Ta": 16.79}, "how_its_cells_were_made": "The learned potential PET-MAD-S 1.6 cooled 6 melts of about 99 atoms (starting temperature 4400 to 4500 K) at 97 to 99 K/ps, with its pressure corrected to DFT's, to 45% of their starting temperature, and then to 300 K in a few ps. VASP, in r²SCAN+rVV10 without spin, then relaxed each glass's atoms and volume at 0 K. Springs kept the hot anions from pairing. So fast a quench leaves more disorder than a real glass has, and the composition may really crystallise or unmix.", "cell": "Number 1 of 6. One cell's values scatter about the glass's.", "atoms_in_the_cell": {"O": 68, "Si": 14, "Ta": 16}, "structure": {"method": "A learned potential's quench, last relaxed in r²SCAN+rVV10 by our DFT code.", "cubic_cell_side_angstrom": 11.182, "positions_angstrom": {"O": [[4.58, 6.26, 6.51], [8.97, 0.93, 2.41], [5.2, 2.45, 1.29], [4.88, 7.0, 9.01], [7.94, 9.41, 1.62], [10.67, 2.09, 3.8], [4.92, 4.58, 10.28], [2.03, 2.34, 10.8], [9.62, 0.26, 7.22], [1.26, 7.46, 0.22], [4.28, 2.53, 6.58], [2.96, 4.38, 1.75], [0.84, 9.87, 9.98], [6.44, 7.97, 7.11], [2.87, 9.83, 0.63], [11.04, 2.53, 6.48], [3.93, 8.71, 7.08], [0.2, 6.35, 9.36], [10.38, 3.84, 8.76], [0.23, 9.62, 7.44], [5.57, 4.84, 1.82], [2.57, 10.67, 8.02], [0.38, 8.59, 4.79], [6.9, 6.91, 1.06], [9.39, 9.63, 3.7], [2.14, 8.46, 2.67], [9.22, 4.83, 6.58], [6.99, 0.23, 8.4], [9.76, 4.79, 2.4], [4.36, 6.8, 0.38], [7.03, 8.55, 4.07], [4.07, 10.42, 3.13], [7.27, 11.11, 10.98], [6.53, 2.26, 10.01], [7.36, 5.87, 5.21], [4.78, 11.14, 6.45], [1.22, 0.06, 2.82], [7.86, 3.12, 1.18], [2.66, 2.08, 2.44], [0.66, 4.23, 4.66], [10.81, 9.93, 1.49], [7.47, 8.55, 10.34], [0.82, 4.86, 0.29], [8.8, 6.54, 8.88], [9.36, 7.78, 6.14], [2.53, 4.59, 6.4], [7.47, 5.01, 10.61], [2.61, 10.43, 5.36], [10.76, 11.11, 4.96], [1.83, 1.82, 4.99], [10.86, 2.54, 1.33], [0.36, 6.0, 6.7], [8.46, 2.37, 6.98], [4.83, 7.42, 2.72], [6.62, 1.49, 5.56], [8.23, 3.31, 4.08], [6.23, 4.13, 6.74], [0.17, 6.88, 2.71], [4.58, 4.27, 4.28], [8.18, 9.95, 5.97], [2.66, 5.86, 9.8], [1.94, 6.52, 4.61], [0.48, 0.9, 8.66], [9.0, 1.47, 9.57], [5.48, 9.44, 0.84], [9.66, 6.76, 0.59], [4.41, 1.57, 4.17], [8.83, 7.2, 3.01]], "Si": [[4.92, 7.5, 7.46], [1.04, 10.57, 8.51], [8.25, 8.71, 3.0], [0.43, 2.65, 4.99], [3.45, 10.22, 6.73], [1.24, 6.07, 10.54], [1.17, 7.65, 3.72], [1.35, 5.37, 5.6], [7.0, 9.61, 0.32], [9.94, 6.36, 2.18], [4.22, 6.02, 10.13], [5.0, 1.4, 5.7], [5.45, 6.44, 1.58], [7.49, 0.97, 9.8]], "Ta": [[7.79, 0.44, 6.75], [7.84, 3.93, 5.81], [1.11, 9.27, 0.54], [7.57, 7.64, 5.65], [10.31, 9.57, 5.9], [10.22, 1.99, 8.12], [6.28, 3.61, 0.11], [1.46, 3.17, 1.02], [8.12, 6.75, 10.69], [2.66, 0.52, 3.88], [4.19, 3.31, 2.6], [4.4, 4.4, 6.1], [10.25, 5.58, 8.06], [10.43, 11.18, 3.04], [9.26, 2.93, 2.4], [4.01, 9.03, 1.98]]}}, "density": {"method": "The volume that VASP's r²SCAN+rVV10 gave after the learned potential's quench.", "known_error": "It was 4% from the measured density (root mean square) in 45 oxide glasses and dense films.", "g_per_cm3": 5.2}, "thermal_conductivity": {"method": "Calculated by the harmonic theory of Allen and Feldman, in r²SCAN+rVV10 without spin, by our plane-wave PAW DFT code. That relaxed the cell's atoms again at its volume, to 0.003 eV/Å, and found its force constants by perturbation theory, at 500 eV and Γ. They were interpolated to 4×4×4 wavevectors, with the long-ranged forces of the Born charges. A mode's diffusivity sums its couplings to the others by the heat flux, and we gave that sum's delta function a Gaussian's standard deviation of 1.3 meV, which is four spacings of the lower half of the modes. The modes have Bose–Einstein statistics, and the structure is frozen at every temperature. Anharmonicity, the long free paths of sound waves, any electrons' heat and a film's interfaces are left out.", "known_error": "It usually reads low, and it failed its check on films. For about 55 bulk oxide glasses at room temperature, it gave a median 0.8 of the measured value, and 0.65 to 1.1 for eight in ten. About a quarter of those were measured as diffusivities, which we multiplied by our own heat capacities. For 19 oxide and nitride films the median was 0.8 too, but that range was 0.5 to 1.6, and it predicted the changes between one laboratory's films no better than assuming none. In–Zn and In–Ga–Zn oxides read 0.45 to 0.75, and no oxide of Hf or Zr could be checked. Other temperatures are nearly unchecked, and the cold values can be much lower still, as Si₃N₄'s was at 100 K.", "at_300_k_w_per_m_k": 0.659, "along_x_y_and_z_at_300_k_w_per_m_k": [0.66, 0.698, 0.619], "by_temperature_w_per_m_k": {"100 K": 0.358, "150 K": 0.475, "200 K": 0.555, "250 K": 0.614, "300 K": 0.659, "400 K": 0.722, "500 K": 0.762, "600 K": 0.788}}, "dielectric_response": {"method": "Perturbation theory in r²SCAN+rVV10 by our DFT code, on a shifted 2×2×2 mesh, with the ions' part from the harmonic modes at Γ. One soft mode can dominate that part in a cell.", "known_error": "These weren't themselves checked against measurements. In 356 oxide cells both constants were a median 2% above those of a method in VASP, whose static constant erred by about 25% against measured oxides. That one was 1.6 to 1.8 times too high for five of nine films with much La or Zr, and only 0.4 to 0.6 of the four highest measured constants, those of Nb₂O₅, SrTa₂O₆, LaLuO₃ and a bismuth borate.", "electronic_dielectric_constant": 3.2, "static_dielectric_constant": 10.1, "mean_born_charges_e": {"O": -2.07, "Si": 3.78, "Ta": 5.47}}, "run_times": ["r²SCAN+rVV10 relaxation, perturbation theory with a field and Allen–Feldman sums in our DFT code (98 atoms): 480 s on 16 vCPUs (AMD EPYC)."]}